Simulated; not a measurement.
{"formula": "LaNiC2", "space_group": "Amm2", "property": "sound speeds, the Debye temperature, and rough estimates of the thermal conductivity", "method": {"name": "Christoffel's equation for sound, starting from the crystal as relaxed in revPBE+D3", "program": "dft", "run_in": "revPBE+D3", "by_quantity": ["Debye temperature, longitudinal speed of sound, transverse speed of sound: revPBE+D3, from the elastic constants"], "in_general": "The elastic constants, from strained cells in the ground state's own method, give the speeds and the Debye temperature. Cahill's model gives the conductivity of a glass, and Slack's formula a rough one for the crystal, with no scattering calculated and the anharmonicity guessed from Poisson's ratio. In our test on 51 measured crystals, with r²SCAN's elastic constants, Slack's was typically off by a factor of 2.6, either way. The ground state's own program gives the stresses. Our own scripts fit the elastic constants to them, and apply the published formulas."}, "values": {"longitudinal_sound_speed_of_a_polycrystal_in_km/s": 6.09, "shear_sound_speed_of_a_polycrystal_in_km/s": 3.49, "Debye_mean_of_the_sound_speeds_in_km/s": 3.85, "highest_sound_speed_in_any_direction_in_km/s": 6.86, "lowest_sound_speed_in_any_direction_in_km/s": 3.06, "acoustic_impedance_of_a_polycrystal_in_MRayl": 41.4, "Debye_temperature_from_the_elastic_constants_in_K": 481, "least_lattice_thermal_conductivity_at_300_K_by_Cahill's_model_in_W/(m_K)": 1.09, "lattice_thermal_conductivity_at_300_K_by_Slack's_formula_in_W/(m_K)": null}, "structure": {"cell": {"a": 3.928, "b": 4.538, "c": 6.08}, "sites": [["La", "2a", 0, 0, 0], ["Ni", "2b", 0.5, 0, 0.388], ["C", "4e", 0.5, 0.1504, 0.6981]], "relaxed_in": "revPBE+D3", "starting_structure": "a calculated one from the Materials Project"}, "notes_on_the_results": {"notes": ["Sound, from the elastic constants by the DFT code's revPBE+D3: in a polycrystal 6.09 km/s lengthwise and 3.49 in shear, from a bulk modulus of 141 GPa, a shear modulus of 82.9 GPa and a density of 6.79 g/cm³. Its acoustic impedance is 41.4 MRayl.", "The three waves' speeds in km/s are 5.26, 3.55 and 3.24 along a; 6.76, 4.10 and 3.24 along b; 6.04, 4.10 and 3.55 along c. Over all directions they range from 3.06 to 6.86.", "Debye temperature: 481 K, from a mean speed of 3.85 km/s, which is over the single crystal's directions and weights the slowest waves most.", "Cahill's model gives 1.09 W/(m K) at 300 K for the conductivity that its lattice would have as a glass, which is roughly the least that it could have.", "In revPBE+D3 it is a metal, whose electrons carry and scatter heat, so Slack's estimate is left out."]}, "run_times": {"this_calculation": ["revPBE+D3 relaxation in a fixed cell for the elastic constants, 6 runs (4 atoms, 19×19×19 k-mesh): from 51 s to 2.0 min (both of those: 5 steps) on 16 vCPUs, summing to 7.9 min."]}}